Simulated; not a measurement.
{"formula": "ZrNi2Si2", "space_group": "P4/nmm", "property": "Bader charges", "method": {"name": "r²SCAN, with Bader's analysis of the density", "program": "our DFT code", "known_error": "In our tests on over 100 crystals, our DFT code's and VASP's mean charges of an element differed by 0.01 e in the median, and by about 0.3 e at most, in perchlorates, where our DFT code's match a calculation with all the electrons."}, "notes": ["Sites are numbered by element in the order of the structure's list, and are given only where an element's atoms differ by 0.05 e or more.", "A Bader charge is not an oxidation state: in a salt it's usually smaller, and in an alloy it also counts how the atoms share the space.", "Our own script averages the atoms' charges, and gives any maximum of the density on a bond between two like atoms of a non-metal or metalloid to those atoms.", "Electrons between the atoms, as in an electride, count as an atom's unless the density has a maximum there."], "values": {"mean_charges_e": {"Zr": 1.71, "Ni": -1.05, "Si": 0.2}, "charges_of_unlike_sites_e": {"Ni1": -0.69, "Ni2": -1.41, "Si1": 0.39, "Si2": 0.0}, "mean_basin_volumes_Å3": {"Zr": 13.6, "Ni": 14.1, "Si": 12.9}}, "structure": {"origin_choice": 2, "cell": {"a": 3.823, "c": 9.241}, "sites": [["Zr", "2c", 0.25, 0.25, 0.252], ["Ni", "2a", 0.75, 0.25, 0], ["Ni", "2c", 0.25, 0.25, 0.6264], ["Si", "2b", 0.75, 0.25, 0.5], ["Si", "2c", 0.25, 0.25, 0.867]], "relaxed_in": "r²SCAN", "starting_structure": "a calculated one from the Alexandria database"}, "ground_state": {"method": "r²SCAN", "program": "our DFT code", "energy_above_hull_meV_per_atom": 11, "magnetic_order": "none"}, "notes_on_the_results": {"notes": ["The remaining notes are on the crystal's structure and ground state.", "The crystal lies 11 meV per atom above another structure of this formula, a measured one (COD 1530965) in space group I4/mmm."]}, "run_times": {"this_property": ["Our DFT code, r²SCAN single point with Bader charges (10 atoms, 648 k-points): 32 s on 4 vCPUs (AMD EPYC)."]}}